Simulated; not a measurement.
{"formula": "MgTeO4", "space_group": "P2_1/c", "property": "elastic stiffness", "method": {"name": "r²SCAN, from the stresses under strains of about 1% with the atoms relaxed, at 0 K", "program": "dft", "known_error": "In our tests of r²SCAN on semiconductors and insulators without moments, the bulk modulus was typically 6% from the measured one (167 crystals), and the shear modulus 4%, mostly too high (57)."}, "notes": ["The constants are the independent ones, in Voigt's notation, with x along a and y in the plane of a and b.", "The first three moduli are a polycrystal's, as Hill's means of Reuss's and Voigt's bounds, and they give the sound speeds and the Debye temperature. The hydrostatic bulk modulus is a single crystal's, in the limit of zero pressure. The minimum conductivity is Cahill's estimate of what vibrations alone would carry in the same solid fully disordered, at high temperature, and isn't the crystal's.", "An elastically stable crystal can still have unstable vibrations.", "The values leave out spin–orbit coupling.", "The remaining notes are on the crystal's structure and ground state.", "The gap in r²SCAN is typically 20 to 30% too narrow, by our tests."], "values": {"bulk_modulus_GPa": 148, "shear_modulus_GPa": 96.5, "young_modulus_GPa": 238, "poisson_ratio": 0.23, "elastically_stable": true, "elastic_constants_GPa": {"C11": 235, "C12": 94.6, "C13": 89.5, "C22": 208, "C23": 108, "C33": 327, "C44": 147, "C55": 99.9, "C66": 126, "C15": 30.0, "C25": -28.3, "C35": 5.9, "C46": -43.9}, "density_g_per_cm3": 5.36, "hydrostatic_bulk_modulus_GPa": 146, "bulk_modulus_bounds_GPa": [146, 150], "shear_modulus_bounds_GPa": [86.6, 106], "universal_anisotropy_index": 1.2, "bulk_over_shear_modulus": 1.53, "young_moduli_along_x_y_z_GPa": [169, 136, 260], "linear_compressibilities_along_x_y_z_per_TPa": [2.56, 2.92, 1.39], "longitudinal_sound_speed_km_per_s": 7.18, "transverse_sound_speed_km_per_s": 4.24, "mean_sound_speed_km_per_s": 4.7, "debye_temperature_K": 627, "minimum_lattice_thermal_conductivity_W_per_m_K": 1.7}, "structure": {"cell": {"a": 5.581, "b": 4.675, "c": 5.561, "beta": 112.76}, "sites": [["Mg", "2a", 0, 0, 0], ["Te", "2d", 0.5, 0, 0.5], ["O", "4e", 0.1787, 0.1785, 0.3665], ["O", "4e", 0.3539, 0.7196, 0.6717]], "relaxed_in": "r²SCAN", "starting_structure": "a calculated one from the Alexandria database"}, "ground_state": {"method": "r²SCAN", "program": "dft", "energy_above_hull_meV_per_atom": 0, "magnetic_order": "none"}, "run_times": {"this_property": ["r²SCAN relaxation in a fixed cell for the elastic constants, 9 runs (12 atoms, 150 k-points): from 7 s (1 step) to 15 s (4 steps) on 16 vCPUs (AMD EPYC), summing to 91 s."]}}